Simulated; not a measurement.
{"material": "amorphous InGaZnO₄", "defect": "Se in place of Ga", "method": "These results are calculated by density functional theory, in the hybrid HSE06 unless a key names another functional. The film is modelled by 6 periodic cells, with no surface, which were chosen from 8 for a low energy and a wide gap. First the learned potential PET-MAD-S 1.6 quenched them from the melt at about 60 K/ps, with springs to keep hot anions from pairing. r²SCAN then aged each by keeping whichever of over 100 local disturbances lowered it, and r²SCAN+rVV10 relaxed it to zero stress. Plain r²SCAN then relaxed its atoms once more. Each site is a random Ga atom of a cell. The film only relaxes about the defect, and isn't melted or annealed with it, so an impurity that was there during growth may be bonded otherwise. Our plane-wave PAW DFT code relaxed each charge at fixed volume and spin, first in r²SCAN (500 eV) from distorted starts and from the neighbouring charges' structures, and then in HSE06 (450 eV) from the best of those, at the k-point (¼, ¼, ¼), with Γ too for the band edges. Spin–orbit coupling and zero-point motion are left out. Charged cells have Kumagai and Oba's correction, and vertical levels that of Gake et al., both in our own code, with the film's dielectric constants from perturbation theory in r²SCAN, at Γ in one to three of its cells.", "known_error": "In our tests, mostly on vacancies, H and main-group guests in oxides and nitrides, a site's thermodynamic level in HSE06 moved by 0.05 eV in VASP at the same structures (root mean square), by 0.2 in a cell four times as large, and by 0.2 with 60% more starts, which moved a mean of six sites by 0.1. Most hardly moved, and a few by 1 eV or more. Those starts moved HSE06's vertical levels by 0.4 eV, and formation energies in both HSE06 and r²SCAN by 0.2, apart from two sites in Si₃N₄. Where we compared them, HSE06's gaps of such cells lay from about 1.5 eV under measured ones (SiO₂ and AlN) to about 1 over (Nb₂O₅), so whether a level near an edge is in a real film's gap isn't settled.", "check_against_measurements": "In HSE06, eleven vertical levels in amorphous oxides were 0.9 eV from measured absorption, photoemission and detrapping energies (root mean square), which misses our bar of 0.6, though an absorption also has the attraction that these leave out. The error in a change was 1.2 eV, against 2.1 for predicting none. HSE06's thermodynamic levels in two silicate glasses failed against redox potentials in melts: under 80% of pairs were in order, and changes were worse than predicting none. A melt compensates each charge and these cells don't, and the errors follow the defect's charge, by about 1 eV for each unit.", "definitions": "A level is the Fermi level at which two relaxed charges are equal in energy, whatever barrier lies between them. A vertical level keeps the atoms of its first charge, and has no attraction between electron and hole. Each method's edges are its own highest filled and lowest empty levels of the same cell with nothing added. They can be tail states, and they and the film's own traps can lie on the miscoordinated atoms that a fast quench leaves. U is the level at which a charge gains an electron less that at which it loses one. It is given only at sites where every carrier is on or beside the defect, and the spin on the Se changes in both steps with no bond between anions made or broken, so its mean needn't be the difference of the mean levels. A carrier counts as spread if under about half of it lies in a sphere of 15 atoms' volume. So small a cell can't hold a shallow, hydrogen-like state. A state with no unpaired electron is spin-restricted. Each method has its own state of each charge, which is the lowest that it found, except that one with a spread carrier has to be 0.7 eV lower to count, and one with a carrier trapped elsewhere 0.5 eV. Charges that weren't tried can be lower, as the film itself can trap further carriers. A bond is any contact within 0.45 Å of the covalent radii's sum that no third atom bridges at over 80°. Formation energies have the Fermi level at the method's own valence edge, and exchange atoms with trigonal Se and α-Ga. They leave out what the glass itself gained, where undoing the defect shows a gain. If the Se held all the change, its formal valence would be the charge plus 3. An atom's spin or share is that in its Voronoi cell.", "charges_tried": ["+3", "+2", "+1", "0"], "site": "2 of 6", "place_angstrom": [10.82, 9.31, 8.26], "bonds_of_the_Ga_that_was_there_in_r2scan": "O at 1.87, O at 1.90, O at 1.91, O at 1.94, O at 1.99 Å", "the_host_cells_atoms_by_number_of_bonds_in_r2scan": {"Ga": {"4": 6, "5": 8, "6": 1}, "In": {"5": 10, "6": 5}, "O": {"3": 24, "4": 36}, "Zn": {"4": 9, "5": 6}}, "structure_before_relaxing_made_from_the_r2scan_host": {"lattice_angstrom": [[10.762, 0.066, 0.097], [0.063, 10.805, 0.177], [0.095, 0.18, 10.939]], "positions_angstrom": {"Ga1": [2.59, 1.94, 9.95], "Ga2": [9.46, 5.18, 1.3], "Ga3": [8.39, 5.13, 3.94], "Ga4": [1.26, 4.55, 8.1], "Ga5": [6.29, 9.72, 11.12], "Ga6": [4.01, 0.73, 1.12], "Ga7": [6.74, 2.55, 2.58], "Ga8": [10.68, 6.8, 5.81], "Ga9": [8.2, 8.57, 4.91], "Ga10": [0.87, 7.82, 10.65], "Ga11": [3.27, 10.95, 4.59], "Ga12": [5.03, 8.96, 6.16], "Ga13": [10.84, 10.17, 5.41], "Ga14": [7.65, 3.0, 7.92], "In15": [9.28, 6.02, 9.02], "In16": [0.11, 2.49, 3.29], "In17": [4.53, 4.32, 8.61], "In18": [1.58, 4.73, 0.12], "In19": [3.79, 6.86, 1.08], "In20": [5.02, 1.25, 7.4], "In21": [2.47, 7.81, 7.76], "In22": [6.45, 4.66, 0.59], "In23": [7.12, 6.26, 6.6], "In24": [5.58, 7.35, 9.18], "In25": [9.94, 1.98, 0.24], "In26": [10.5, 1.49, 8.12], "In27": [7.66, 9.73, 8.04], "In28": [9.11, 10.71, 2.88], "In29": [1.54, -0.77, 1.87], "O30": [0.79, 1.58, 9.8], "O31": [6.65, 2.2, 6.33], "O32": [8.01, 4.81, 7.81], "O33": [10.56, 5.55, 7.14], "O34": [3.7, 5.92, 4.23], "O35": [1.93, 3.27, 3.97], "O36": [2.5, 5.78, 7.56], "O37": [8.74, 2.41, 9.47], "O38": [5.19, 3.3, 3.35], "O39": [0.21, 6.23, 1.0], "O40": [3.24, 0.99, 2.78], "O41": [0.17, 4.73, 9.59], "O42": [0.91, 6.65, 4.17], "O43": [9.47, 10.35, 9.03], "O44": [1.7, 10.01, 4.28], "O45": [2.45, 6.85, 10.43], "O46": [6.78, 5.02, 4.88], "O47": [5.78, 6.3, 1.88], "O48": [5.98, 2.78, 8.81], "O49": [10.55, 3.63, 1.44], "O50": [3.52, 1.16, 5.84], "O51": [9.92, 0.97, 4.46], "O52": [4.34, 8.73, 8.19], "O53": [4.11, 3.74, 6.53], "O54": [4.89, 8.53, 10.82], "O55": [5.25, 6.01, 7.52], "O56": [10.02, 9.07, 4.0], "O57": [6.51, 7.97, 5.59], "O58": [0.98, 3.03, 7.03], "O59": [4.65, 9.75, 4.46], "O60": [8.87, 6.41, 2.65], "O61": [7.66, 8.47, 0.38], "O62": [3.41, 2.37, 0.53], "O63": [7.3, 1.08, 3.52], "O64": [8.87, 6.82, 5.34], "O65": [8.54, 0.46, 0.73], "O66": [9.07, 2.29, 6.86], "O67": [7.85, 4.05, 2.41], "O68": [2.81, 10.54, 0.41], "O69": [7.53, 7.61, 8.38], "O70": [5.66, 10.69, 1.51], "O71": [9.84, 4.11, 4.41], "O72": [6.04, 10.35, 6.89], "O73": [6.3, 2.59, 0.79], "O74": [10.92, 0.94, 1.97], "O75": [0.5, 8.24, 6.59], "O76": [1.64, 9.1, 9.21], "O77": [10.29, 7.79, 9.43], "O78": [2.63, 3.78, 9.35], "O79": [3.59, 0.92, 8.82], "O80": [8.37, 5.52, 10.86], "O81": [0.57, 10.71, 7.01], "O82": [2.87, 4.91, 1.76], "O83": [3.44, 7.96, 5.93], "O84": [5.09, 5.59, 10.27], "O85": [6.61, 10.75, 9.64], "O86": [8.71, 9.92, 6.14], "O87": [10.83, 8.96, 1.07], "O88": [7.55, 9.1, 3.23], "O89": [2.63, 8.15, 2.28], "Zn90": [9.31, 9.74, 10.92], "Zn91": [3.38, 3.04, 2.48], "Zn92": [2.5, 2.79, 5.85], "Zn93": [7.36, 7.53, 2.01], "Zn94": [2.01, 5.19, 3.55], "Zn95": [7.1, 1.61, 10.35], "Zn96": [2.75, 7.88, 4.16], "Zn97": [6.07, 10.35, 3.41], "Zn98": [5.56, 3.35, 5.28], "Zn99": [5.35, 5.39, 3.52], "Zn100": [10.04, 3.86, 6.28], "Zn101": [10.63, 7.55, 2.73], "Zn102": [8.13, 1.13, 5.47], "Zn103": [3.49, 9.87, 9.66], "Zn104": [3.84, 5.79, 6.11], "Se105": [10.82, 9.31, 8.26]}}, "gap_in_hse06_ev": 2.61, "gap_in_r2scan_ev": 1.39, "levels": [{"charges": "+3/+2", "above_valence_edge_in_hse06_ev": 1.27, "below_conduction_edge_in_hse06_ev": 1.34, "above_valence_edge_in_r2scan_ev": 0.24}, {"charges": "+2/+1", "above_valence_edge_in_hse06_ev": 0.59, "below_conduction_edge_in_hse06_ev": 2.03, "above_valence_edge_in_r2scan_ev": -0.17}, {"charges": "+1/0", "above_valence_edge_in_hse06_ev": 3.64, "below_conduction_edge_in_hse06_ev": -1.03, "above_valence_edge_in_r2scan_ev": 2.47, "notes_on_hse06": ["Here it lies above the conduction edge, so charge 0 is at best metastable."]}, {"charges": "+3/+1", "above_valence_edge_in_hse06_ev": 0.93, "below_conduction_edge_in_hse06_ev": 1.68, "above_valence_edge_in_r2scan_ev": 0.04}], "vertical_levels": [{"from_charge": "+2", "to_charge": "+3", "above_valence_edge_in_hse06_ev": -0.67, "below_conduction_edge_in_hse06_ev": 3.28, "notes_on_hse06": ["Here it lies within the valence band."]}, {"from_charge": "+2", "to_charge": "+1", "above_valence_edge_in_hse06_ev": 2.07, "below_conduction_edge_in_hse06_ev": 0.55}, {"from_charge": "+1", "to_charge": "+2", "above_valence_edge_in_hse06_ev": -0.55, "below_conduction_edge_in_hse06_ev": 3.17, "notes_on_hse06": ["Here it lies within the valence band."]}, {"from_charge": "0", "to_charge": "+1", "above_valence_edge_in_hse06_ev": 1.12, "below_conduction_edge_in_hse06_ev": 1.49}], "u_by_charge_in_hse06_ev": {"+2": -0.69, "+1": 3.06}, "states_in_hse06": [{"charge": "+3", "unpaired_electrons": 0, "lowest_of_the_charges_tried_at_fermi_levels": "below 0.93 eV", "formation_energy_in_r2scan_ev": 2.95, "correction_included_in_hse06_ev": 1.32, "bonds_of_the_added_Se": "O at 1.66, O at 1.69, O at 1.71, O at 1.79, O at 1.82 Å", "other_minima": [{"uncorrected_energy_over_this_in_hse06_ev": 1.37, "unpaired_electrons": 2, "carriers": "some trapped elsewhere in the film"}], "unpaired_electrons_tried_in_either_method": [0, 2], "starts": {"HSE06": 2, "r²SCAN": 14}, "largest_force_ev_per_angstrom": 0.034, "relaxed_positions_of_atoms_that_moved_over_0.15_angstrom": {"Ga8": [10.59, 6.67, 5.85], "Ga10": [0.83, 7.73, 10.78], "In17": [4.68, 4.28, 8.65], "In20": [4.95, 1.33, 7.3], "In21": [2.86, 7.56, 8.15], "In24": [5.78, 7.31, 9.38], "In27": [7.52, 9.65, 7.93], "O32": [7.8, 4.8, 7.9], "O33": [10.37, 5.45, 7.18], "O36": [2.2, 5.87, 7.29], "O43": [9.64, 10.09, 8.97], "O45": [2.47, 7.0, 10.34], "O52": [4.51, 8.71, 8.47], "O54": [5.03, 8.49, 11.0], "O55": [5.11, 6.1, 7.62], "O72": [5.89, 10.37, 6.89], "O75": [0.09, 8.3, 6.66], "O76": [1.63, 9.25, 8.84], "O77": [10.53, 7.78, 9.24], "O81": [0.43, 10.6, 7.08], "O83": [3.36, 8.11, 6.14], "O85": [6.79, 10.65, 9.65], "O89": [2.5, 8.12, 2.37], "Zn96": [2.69, 7.94, 4.32], "Zn103": [3.78, 9.98, 9.72]}}, {"charge": "+2", "unpaired_electrons": 1, "carriers": "on or beside the defect", "formation_energy_in_r2scan_ev": 3.19, "correction_included_in_hse06_ev": 0.64, "bonds_of_the_added_Se": "O at 1.69, O at 1.82, O at 1.83, O at 1.86, O at 1.99 Å", "atoms_with_most_spin": [{"atom": "Se105", "spin": 0.26}, {"atom": "O75", "spin": 0.25, "from_the_added_atom_angstrom": 1.9, "bonds": "Se at 1.86, Ga at 1.89, In at 2.29 Å"}, {"atom": "O43", "spin": 0.21, "from_the_added_atom_angstrom": 1.8, "bonds": "Se at 1.82, Zn at 2.02, In at 2.38, In at 2.39 Å"}, {"atom": "O77", "spin": 0.14, "from_the_added_atom_angstrom": 2.0, "bonds": "Ga at 1.90, Se at 1.99, In at 2.13 Å"}], "unpaired_electrons_tried_in_either_method": [1], "starts": {"HSE06": 1, "r²SCAN": 16}, "largest_force_ev_per_angstrom": 0.011, "relaxed_positions_of_atoms_that_moved_over_0.15_angstrom": {"Ga10": [0.74, 7.73, 10.76], "Ga13": [10.86, 10.28, 5.26], "In21": [2.54, 7.72, 7.9], "O36": [2.41, 5.77, 7.44], "O45": [2.38, 6.99, 10.37], "O52": [4.23, 8.69, 8.43], "O54": [5.0, 8.5, 10.92], "O72": [5.84, 10.29, 6.97], "O75": [0.64, 8.11, 6.68], "O76": [1.34, 9.22, 8.95], "O81": [0.36, 10.56, 7.01], "Zn103": [3.66, 9.94, 9.73], "Se105": [10.67, 9.2, 8.15]}}, {"charge": "+1", "unpaired_electrons": 0, "carriers": "on or beside the defect", "lowest_of_the_charges_tried_at_fermi_levels": "above 0.93 eV", "formation_energy_in_r2scan_ev": 3.03, "correction_included_in_hse06_ev": 0.2, "bonds_of_the_added_Se": "O at 1.71, O at 1.75, O at 1.82, O at 2.20, O at 2.30 Å", "unpaired_electrons_tried_in_either_method": [0, 2], "starts": {"HSE06": 1, "r²SCAN": 19}, "largest_force_ev_per_angstrom": 0.019, "relaxed_positions_of_atoms_that_moved_over_0.15_angstrom": {"Ga1": [2.6, 2.06, 9.85], "Ga2": [9.39, 5.06, 1.39], "Ga10": [0.69, 7.65, 10.81], "Ga12": [5.11, 8.98, 5.85], "Ga13": [10.98, 10.1, 5.33], "In21": [2.38, 7.92, 7.55], "In24": [5.43, 7.36, 9.15], "In27": [7.49, 9.7, 8.0], "O36": [2.42, 5.89, 7.42], "O39": [0.17, 6.07, 1.1], "O43": [9.58, 10.41, 9.17], "O52": [4.03, 8.68, 8.42], "O59": [4.75, 9.88, 4.29], "O70": [5.67, 10.78, 1.37], "O72": [5.77, 10.22, 7.0], "O75": [0.72, 8.31, 6.23], "O76": [1.24, 9.15, 8.93], "O77": [10.07, 7.76, 9.7], "O81": [0.31, 10.64, 7.07], "O83": [3.56, 8.02, 5.84], "O86": [8.52, 9.95, 6.19], "Zn90": [9.29, 9.63, 11.03], "Zn97": [6.17, 10.46, 3.23], "Se105": [10.51, 9.31, 8.19]}}, {"charge": "0", "unpaired_electrons": 1, "carriers": "on or beside the defect", "formation_energy_in_r2scan_ev": 5.5, "bonds_of_the_added_Se": "O at 1.78, O at 1.83, O at 2.23, O at 2.26 Å", "atoms_with_most_spin": [{"atom": "Se105", "spin": 0.53}, {"atom": "O76", "spin": 0.19, "from_the_added_atom_angstrom": 2.4, "bonds": "Ga at 1.98, Zn at 2.00, In at 2.07 Å"}], "other_minima": [{"uncorrected_energy_over_this_in_hse06_ev": -0.47, "unpaired_electrons": 1, "carriers": "some spread over the cell"}], "unpaired_electrons_tried_in_either_method": [1], "starts": {"HSE06": 2, "r²SCAN": 17}, "largest_force_ev_per_angstrom": 0.041, "relaxed_positions_of_atoms_that_moved_over_0.15_angstrom": {"Ga13": [10.93, 10.13, 5.28], "In20": [4.92, 1.36, 7.33], "In21": [2.37, 7.96, 7.64], "In27": [7.51, 9.73, 7.99], "O33": [10.62, 5.72, 7.14], "O40": [3.47, 1.11, 2.8], "O44": [1.74, 10.11, 4.16], "O50": [3.31, 1.09, 5.9], "O72": [5.9, 10.43, 6.9], "O75": [0.71, 8.36, 6.2], "O77": [10.1, 7.82, 9.71], "O81": [0.3, 10.68, 7.03], "O86": [8.53, 10.0, 6.13], "Zn90": [9.31, 9.55, 10.96], "Zn100": [9.96, 4.01, 6.35], "Se105": [10.43, 9.32, 8.09]}}]}